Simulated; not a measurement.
{"formula": "BaCaBe2(BO3)2F2", "space_group": "P-3c1", "property": "spin–orbit splittings at the band edges", "method": {"name": "r²SCAN with spin–orbit coupling", "program": "dft", "known_error": "In our tests on 11 semiconductors with no atom heavier than tellurium, r²SCAN's split-off energies were typically 5% under the measured ones (in Carrier and Wei, arXiv:cond-mat/0403409), while its gaps are usually too narrow, and its spin splittings have had only one test against measurement (Sakano et al., arXiv:1205.3005)."}, "notes": ["The bands, and so the gap, were made self-consistent with spin–orbit coupling, with no atom moved.", "The crystal has an inversion, which with time reversal keeps every level twofold, so no band's spins are split.", "The remaining notes are on the crystal's structure and ground state.", "The gap in r²SCAN is typically 20 to 30% too narrow, by our tests."], "structure": {"cell": {"a": 4.69, "c": 16.041}, "sites": [["Ba", "2a", 0, 0, 0.25], ["Ca", "2b", 0, 0, 0], ["Be", "4d", "1/3", "2/3", 0.1226], ["B", "4d", "1/3", "2/3", 0.4024], ["O", "12g", 0.024, 0.3922, 0.4038], ["F", "4d", "1/3", "2/3", 0.2231]], "relaxed_in": "r²SCAN", "starting_structure": "a calculated one from the Open Quantum Materials Database"}, "values": {"r²SCAN_gap_without_the_coupling_eV": 6.71, "r²SCAN_gap_with_the_coupling_eV": 6.72, "valence_top_at": "M", "conduction_bottom_at": "Γ", "valence_spin_splitting_meV": 0, "valence_spin_splitting_coefficient_α_eV_Å": 0, "conduction_spin_splitting_meV": 0, "conduction_spin_splitting_coefficient_α_eV_Å": 0}, "ground_state": {"method": "r²SCAN", "program": "dft", "energy_above_hull_meV_per_atom": 0, "magnetic_order": "none"}, "notes_on_the_results": {"notes": ["Without the coupling, neither edge is a threefold level that lies clear of the other bands, so no split-off energy is given."]}, "run_times": {"this_property": ["r²SCAN+SOC single point with band energies (28 atoms, 36 k-points, with a search for the band edges over many further k-points): 23 s on 16 vCPUs (Intel Xeon)."]}}